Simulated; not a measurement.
{"formula": "HgZn2Se3", "space_group": "Cc", "property": "Seebeck coefficient against doping and temperature", "of": {"carriers": "electrons"}, "method": {"name": "Boltzmann equation at a constant relaxation time, on r²SCAN's bands with spin–orbit coupling and without rVV10", "program": "The DFT code and BoltzTraP2 26.3.1", "known_error": "In our tests on 18 doped crystals with gaps under 1 eV in r²SCAN, it missed 76 measured coefficients by 24 μV/K in the median, and nine in ten by under 100."}, "notes": ["BoltzTraP2 interpolated the bands from 262 k-points that symmetry leaves distinct, and misses further points near the edges by about 1 meV.", "Each mass is that of one parabolic band with as many electrons and the same conductivity or Seebeck coefficient. Those are of the electrons alone, and count the undoped crystal's own among them.", "The values without an axis are for grains of all orientations side by side. In so low a symmetry the axes are the conductivity's principal ones, which are found anew at each doping and temperature.", "While one sign of carrier conducts, the coefficient depends on how the relaxation time changes with energy, and not on its length. The second set of values has scattering in proportion to the density of states, which in doped crystals missed measurements by more, nearly always falling short, and sometimes had the wrong sign.", "The highest power factor is sought among the dopings of 10¹⁷ to 10²¹ per cm³ that give the coefficient the carriers' own sign, and leave the Fermi level within 0.5 eV of the gap.", "Doping only moves the Fermi level in the static crystal's bands, which is crude at 10²¹ per cm³. Phonon drag and polarons are left out, and whether the crystal can be so doped or so heated isn't calculated.", "The remaining notes are on the crystal's structure and ground state.", "Without spin–orbit coupling, a narrow gap in r²SCAN+rVV10 of a compound of Sb, Te, Hg or Tl can be too wide as well as too narrow.", "With spin–orbit coupling a gap in r²SCAN+rVV10 is usually too narrow, so it needn't be nearer the real one than the gap without."], "caution": "Some of these results are doubtful; see the notes after them.", "structure": {"cell": {"a": 7.094, "b": 12.335, "c": 7.073, "beta": 109.09}, "sites": [["Hg", "4a", 0, 0.0873, 0], ["Zn", "4a", 0.0025, 0.417, 0.0037], ["Zn", "4a", 0.0034, 0.2545, 0.5056], ["Se", "4a", 0.1055, 0.4184, 0.3698], ["Se", "4a", 0.1379, 0.2629, 0.8726], ["Se", "4a", 0.1405, 0.0947, 0.3961]], "relaxed_in": "r²SCAN+rVV10", "starting_structure": "a calculated one from the Alexandria database"}, "values": {"net_doping_per_cm3": [1e+18, 1e+19, 1e+20, 1e+21], "seebeck_coefficient_microvolt_per_K": {"300 K": [-185, -60, null, null], "600 K": [-275, -114, null, null], "900 K": [-330, -159, null, null]}, "seebeck_coefficient_with_scattering_by_density_of_states_microvolt_per_K": {"300 K": [-134, -25, null, null], "600 K": [-212, -59, null, null], "900 K": [-263, -92, null, null]}, "seebeck_coefficient_by_axis_microvolt_per_K": {"best conducting": {"300 K": [-185, -60, null, null], "600 K": [-275, -114, null, null], "900 K": [-330, -159, null, null]}, "second": {"300 K": [-185, -60, null, null], "600 K": [-275, -114, null, null], "900 K": [-330, -159, null, null]}, "third": {"300 K": [-185, -60, null, null], "600 K": [-275, -114, null, null], "900 K": [-329, -158, null, null]}}, "conductivity_over_relaxation_time_1e18_per_ohm_m_s": {"300 K": [0.3, 2.4, null, null], "600 K": [0.27, 2.3, null, null], "900 K": [0.24, 2.1, null, null]}, "conductivity_over_relaxation_time_by_axis_1e18_per_ohm_m_s": {"best conducting": {"300 K": [0.31, 2.5, null, null], "600 K": [0.28, 2.4, null, null], "900 K": [0.25, 2.2, null, null]}, "second": {"300 K": [0.3, 2.4, null, null], "600 K": [0.27, 2.3, null, null], "900 K": [0.24, 2.1, null, null]}, "third": {"300 K": [0.29, 2.3, null, null], "600 K": [0.26, 2.2, null, null], "900 K": [0.23, 2.0, null, null]}}, "undoped_seebeck_coefficient_microvolt_per_K": {"600 K": -517, "900 K": -338}, "undoped_seebeck_coefficient_with_scattering_by_density_of_states_microvolt_per_K": {"600 K": -658, "900 K": -428}, "undoped_seebeck_coefficient_by_axis_microvolt_per_K": {"best conducting": {"600 K": -507, "900 K": -332}, "second": {"600 K": -544, "900 K": -358}, "third": {"600 K": -499, "900 K": -324}}, "undoped_conductivity_over_relaxation_time_1e18_per_ohm_m_s": {"600 K": 0.0015, "900 K": 0.038}, "undoped_conductivity_over_relaxation_time_by_axis_1e18_per_ohm_m_s": {"best conducting": {"600 K": 0.0016, "900 K": 0.04}, "second": {"600 K": 0.0015, "900 K": 0.037}, "third": {"600 K": 0.0015, "900 K": 0.037}}, "undoped_carriers_of_each_sign_per_cm3": {"600 K": 4900000000000000.0, "900 K": 1.4e+17}, "fermi_level_above_the_conduction_band_bottom_eV": {"300 K": [0.03, 0.17, null, null], "600 K": [-0.03, 0.15, null, null], "900 K": [-0.1, 0.12, null, null]}, "conductivity_mass_in_electron_masses": {"300 K": [0.094, 0.12, null, null], "600 K": [0.11, 0.12, null, null], "900 K": [0.12, 0.13, null, null]}, "seebeck_mass_in_electron_masses": {"300 K": [0.084, 0.094, null, null], "600 K": [0.09, 0.098, null, null], "900 K": [0.096, 0.1, null, null]}, "highest_power_factor_over_relaxation_time_1e10_W_per_m_K2_s": {"300 K": 1.1, "600 K": 3.0, "900 K": 5.5}, "doping_at_that_power_factor_per_cm3": {"300 K": 2e+18, "600 K": 7e+18, "900 K": 2e+19}, "seebeck_coefficient_at_that_power_factor_microvolt_per_K": {"300 K": -137, "600 K": -136, "900 K": -131}, "gap_of_these_bands_eV": 0.8}, "ground_state": {"method": "r²SCAN+rVV10", "program": "dft", "energy_above_hull_meV_per_atom": 15, "magnetic_order": "none"}, "notes_on_the_results": {"notes": ["The bands have a gap of 0.80 eV, against a gap of 0.91 eV without spin–orbit coupling.", "Within 0.3 eV of their bottom, the conduction bands have minima at Γ (one valley).", "The undoped values hang on the gap, and the coefficient above all on the assumption that electrons and holes have the same relaxation time. At 600 K they hold only for a perfect crystal, since a real one's defects can outnumber so few carriers. At 300 K the gap is too wide for the sums to give them.", "A null Seebeck coefficient at one doping is where the Fermi level would lie over 0.5 eV beyond the gap, which wasn't calculated."]}, "run_times": {"this_property": ["r²SCAN single point, 2 runs (12 atoms): 14 s (36 k-points) and 34 s (135 k-points) on 4 vCPUs (AMD EPYC).", "r²SCAN single point with band energies (12 atoms, 100 k-points, bands at 150 k-points): 22 s on 16 vCPUs (AMD EPYC).", "r²SCAN single point with band energies (12 atoms, 100 k-points, bands at 5 k-points): 26 s on 4 vCPUs (AMD EPYC).", "r²SCAN+SOC single point with band energies, 4 runs (12 atoms, 4×4×4 k-mesh): from 40 s (bands at 33 k-points) to 94 s (bands at 118 k-points) on 16 vCPUs (AMD EPYC), summing to 4.5 min.", "BoltzTraP2, band interpolation and Boltzmann transport (12 atoms, 12 bands, 262 irreducible k-points): 13 s on 4 vCPUs (AMD EPYC).", "BoltzTraP2, band interpolation and search for valleys (12 atoms, 12 bands, 262 irreducible k-points): 11 s on 4 vCPUs (AMD EPYC).", "Together these used 84 vCPU-minutes."]}}